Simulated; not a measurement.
{"formula": "La4Si2O7S3", "space_group": "I4_1/amd", "property": "point defect", "of": {"defect": "S on Si's site"}, "method": {"name": "r²SCAN supercell at one k-point, searched from several starting structures in PBEsol, corrected for its size, and set against HSE06's band edges", "program": "VASP 6.6.1, with our DFT code for the band edges and the permittivity, and pydefect 0.10.1 for the correction"}, "notes": ["Charges from +2 to 0 were calculated, in a supercell of 64 atoms whose images lie 11.2 Å apart. There, at one mean-value k-point, away from Γ, VASP relaxed eleven defect structures with PBEsol, and then, with r²SCAN, the best at each charge that the defect held. A relaxation stops, often at its first step in the second functional, once it is predicted to gain under 4 meV more in the first or 8 meV in the second, and that gain is counted. One that runs out of steps may have up to 50 meV left. The size correction (after Kumagai and Oba) uses a static permittivity of 17.3 to 18.4 by axis.", "The remaining notes are on the crystal's structure and ground state.", "The gap in r²SCAN is typically 20 to 30% too narrow, by our tests."], "caution": "Some of these results are doubtful; see the notes after them.", "structure": {"origin_choice": 2, "cell": {"a": 12.159, "c": 14.443}, "sites": [["La", "16g", 0.1709, 0.4209, 0.875], ["La", "16h", 0, 0.0124, 0.3424], ["Si", "16h", 0, 0.1266, 0.0977], ["O", "8e", 0, 0.25, 0.1435], ["O", "16h", 0, 0.0264, 0.1742], ["O", "32i", 0.1164, 0.11, 0.044], ["S", "4a", 0, 0.75, 0.125], ["S", "4b", 0, 0.25, 0.375], ["S", "16f", 0.3506, 0, 0]], "relaxed_in": "r²SCAN", "starting_structure": "a measured one from the Crystallography Open Database"}, "values": {"host_band_gap_eV": 3.74, "stable_charges": [2, 0], "further_charges_may_be_stable": true, "transition_levels": [{"charges": "+2/0", "above_valence_band_eV": 1.47, "below_conduction_band_eV": 2.28}], "formation_energy_with_fermi_level_at_valence_band_top_eV": {"+2": -0.23, "0": 2.7}, "formation_energy_with_fermi_level_in_mid_gap_eV": 2.7, "growth_for_these_energies": {"favours_the_defect": "most", "chemical_potentials_from_elements_at_0_K_eV": {"S": 0.0, "Si": -4.86}, "in_equilibrium_with": ["elemental S", "solid LaS₂ from the Materials Project", "solid La₂O₂(SO₄) from the Materials Project"]}, "opposite_growth": {"chemical_potentials_from_elements_at_0_K_eV": {"S": -2.68, "Si": 0.0}, "in_equilibrium_with": ["elemental Si", "solid La₂Si₂O₇ from the Materials Project", "solid La₂O₂S from the Materials Project"], "adds_to_formation_energy_eV": 7.54}}, "ground_state": {"method": "r²SCAN", "program": "our DFT code", "energy_above_hull_meV_per_atom": 0, "magnetic_order": "none"}, "notes_on_the_results": {"notes": ["Aligned by the mean electrostatic potential, HSE06's valence-band top lies 0.42 eV below r²SCAN's, and its conduction-band bottom 0.32 eV above r²SCAN's, whose gap is 3.01 eV with the supercell's settings. Unless it is said below, a deep level stays put while those edges move, so its depth changes by that edge's shift.", "The level (+2/0) is where those two charges cross, but the charge +1 may be stable between them, since the search for a trapped electron found only one that has at most a quarter of its orbital on any one atom, and whose depth this method can't give. Such a carrier can still be a small polaron that one atom shares with its neighbours. By r²SCAN or r²SCAN+rVV10, with the self-interaction taken out, most that we examined had over two thirds of their orbital on seven atoms. The charge of 0 may not be stable at all, since the state at a charge of +1 may lie lower.", "At a charge of +2, it has 4 O at 1.46 to 1.51 Å, where Si had 4 O at 1.63 Å. At a charge of 0, it has 3 O at 1.52 to 1.62 Å, where Si had 4 O at 1.63 Å (of which 1 O is now 3.31 Å away), and lies 1.2 Å off the site.", "Much of the conduction-band bottom lies on La, whose 4f levels r²SCAN misplaces, so the defect's levels are less sure than usual. No run was made at a negative charge, since the search stops where PBEsol shows no level of the defect's own for more electrons, so such a state isn't ruled out.", "These further numbers aren't settled. A state at a charge of +1 isn't counted, since a carrier might trap itself more deeply. If it is counted, then by r²SCAN's own states, at +2, +1 and 0, the metastable (+2/+1) lies 1.33 eV below the conduction-band bottom. At a charge of +1 the search for a trapped electron found one that is bound by 0.74 eV, but only 23% of it lies on its leading atom. The distortion that traps the electron costs 0.53 eV, so that its light would peak at 2.47 eV.", "O₂ is taken as no richer than at 1000 K and 1 bar, and all else is at 0 K. With the Fermi level less than 0.12 eV above the valence-band top its energy is below zero, so it would form until it had pushed the Fermi level back.", "Only the nearest neighbours are listed, so longer bonds may be left out. HSE06 often makes so wide a gap too narrow, by a few tenths of an eV or, in the widest, by over 2 eV, so levels may lie further from one edge or both than is given, and one just inside the true gap may be missed. The edges' error also passes into the formation energies of charged states, and of those with a shallow or localised carrier."], "on_the_method": {"known_error": "This sort of defect wasn't checked systematically, but donors' levels deeper than 0.1 eV were 0.4 eV from measured ones on average, and anion vacancies' 0.6 eV; formation energies were 0.5 eV off for Schottky and Frenkel pairs, nearly all in halides, and a like calculation of neutral oxygen vacancies was 0.8 eV off."}}, "run_times": {"this_property": ["Our DFT code, r²SCAN single point (64 atoms, 2×2×2 k-mesh): 18 s on 4 vCPUs (AMD EPYC 9R45).", "Our DFT code, HSE06 single point with band energies (64 atoms, 2×2×2 k-mesh, bands at 1 k-point): 7.5 min on 32 vCPUs (Intel Xeon).", "Our DFT code, r²SCAN single point with band energies (64 atoms, 16 k-points, bands at 4 k-points): 15 s on 16 vCPUs (Intel Xeon).", "Our DFT code, r²SCAN DFPT Γ-point phonons, permittivity and Born charges with their ground state (64 atoms, 16 k-points, further k-points of its own for the field's response): 5.3 min on 16 vCPUs (AMD EPYC).", "pydefect, finite-size charge corrections, 15 runs: 2 to 3 s each on 4 vCPUs, summing to 33 s.", "Its runs, timed or not, include those on the perfect crystal, and any on an element, but not those behind its hull of competing phases."]}}